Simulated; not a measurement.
{"subject": "Diffusion of one Al adatom at an A step (with a square microfacet) of Al(111)", "series": ["Adatoms at an A step (with a square microfacet) of Al(111), in which the adatom changes", "Al adatoms at an A step (with a square microfacet) of metals' close-packed faces, in which the substrate's metal changes", "Metals' own adatoms at an A step (with a square microfacet) of metals' close-packed faces, in which the metal changes"], "substrate": "The cell has Al₈₀ and one adatom, in 11.28 × 11.63 Å at 90°, and is 24.7 Å high. It was cut from the fcc crystal (a = 3.990 Å in r²SCAN+rVV10), with close-packed rows along x, and its lowest 40 atoms are held. The slab is the vicinal (3 2 2) face, whose straight steps have no kinks and lie only four or five rows apart. The clean slab was relaxed in each semilocal method, also from one random shake, which found nothing lower by over 0.02 eV. No other reconstruction was tried, whatever the real face does.", "method": {"r²SCAN+rVV10": "Plane-wave PAW in the DFT code, with a cutoff of 450 eV (the middle of a smooth one), 3 × 3 k-points centred on Γ, Gaussian smearing of 0.15 eV extrapolated to zero, and a dipole correction. Sites and saddles were run without spin, unless a test of each found a lower magnetic state. Each site and saddle is converged to 0.03 eV/Å on DFT's own forces, and each saddle's DFT curvature along its path is negative or nearly zero, unless a doubt says otherwise. Forces had an SCF tolerance of 1e-6 eV an atom, which is looser than the default. Each energy had the default, and the program's search for lower electronic states.", "PBEsol": "Converged in the same way at its own lattice constant (+0.6%), with a cutoff of 420 eV. Its points began at r²SCAN+rVV10's, and it had no search of its own for other sites or paths.", "RPBE": "Converged in the same way at its own lattice constant (+1.9%), with a cutoff of 420 eV. Its points began at r²SCAN+rVV10's, and it had no search of its own for other sites or paths.", "search": "The learned potential PET-MAD-S v1.6.0 and then PET-OMAD-S v1.0.0, corrected to this case's 48 r²SCAN+rVV10 points, proposed the structures. From 19 unlike places it found 6 sites and traced 4 paths between sites, and 2 exchanges with one surface atom, of which DFT followed the lowest if it came within about 0.6 eV of the hops. Every energy here is DFT's, but which sites a saddle joins, and the stability of each point in other directions, rest on that corrected potential.", "left_out": "The energies have no zero-point or thermal part, and no spin–orbit coupling. The cell is neutral, and the surface has no defects but those named."}, "known_errors": ["Against 5 measured barriers along steps, r²SCAN+rVV10's median error is 35% (0.27 eV), and against 10 measured Ehrlich–Schwoebel barriers it is 0.15 eV (120% of their mean size), with 0.68 eV the worst. PBEsol's are 39% and 136%, and RPBE's 30% and 98%. Always guessing the median measured value would err by 18% and 0.05 eV (44%), so both miss our marks. It was noticed afterwards that one measured descent probably counts from a trap at the step's brink. Counted so, r²SCAN+rVV10's median error falls to 0.10 eV (85%), which still misses. Real steps have kinks, at which descent can be easier. On flat faces, mostly of metals, r²SCAN+rVV10's barriers have a median error of 26% against 87 measurements, which misses our mark of 20%.", "Against 26 measured adsorption energies of metal atoms, nearly all on metals, r²SCAN+rVV10's median error is 26% (0.53 eV; always guessing the measured median gives 15%), and it binds too strongly in 21. That misses our mark of 10%.", "A harder search from other starts, begun on another potential, was made for 7 random cases of this sort (1 slower one had not ended, and may do worse). It changed none of 27 barriers by over 0.03 eV, and 1 more had a value in only one of the searches. Rearranged structures are only met by chance, and it met one over 0.1 eV below the usual search's lowest in none of those cases.", "In 4 random cases at steps, one more layer with a finer k-mesh and more vacuum changed barriers by a mean of 0.02 eV (4% of their mean size) and at most 0.05 eV, and adsorption energies by a mean of 0.01 eV (1% or less of their mean size) and at most 0.01 eV. It changed one case's Ehrlich–Schwoebel barriers by more, from +0.09 to -0.06 eV by a hop, and from -0.07 to -0.16 by exchange. Wider terraces weren't tried. "], "meanings": "An adsorption energy is from the clean slab and the free atom, and is negative where the atom binds. The terrace's hop runs along the step, between the first and second rows behind the edge's own. A barrier for descending counts from the lowest site at the brink, or from the terrace's if the brink has none. An Ehrlich–Schwoebel barrier is the descent's saddle less that of the terrace's hop. In an exchange the adatom takes the place of an atom of the edge, and pushes it out to the step's foot. Exchange on the terrace and along the foot isn't covered, though on some (100) faces it is the terrace's easier move.", "energies_eV": {"barrier for hopping on the terrace": {"r²SCAN+rVV10": 0.022, "PBEsol": 0.025, "RPBE": 0.023}, "barrier for hopping along the step's foot": {"r²SCAN+rVV10": 0.413, "PBEsol": 0.352, "RPBE": 0.345}, "barrier for descending by a hop": {"r²SCAN+rVV10": 0.434, "PBEsol": 0.458, "RPBE": 0.37}, "Ehrlich–Schwoebel barrier, by a hop": {"r²SCAN+rVV10": 0.368, "PBEsol": 0.382, "RPBE": 0.298}, "barrier for descending by exchange": {"r²SCAN+rVV10": 0.031, "PBEsol": 0.035, "RPBE": 0.045}, "Ehrlich–Schwoebel barrier, by exchange": {"r²SCAN+rVV10": -0.035, "PBEsol": -0.04, "RPBE": -0.027}, "energy at the step's foot, from the terrace": {"r²SCAN+rVV10": -0.827, "PBEsol": -0.76, "RPBE": -0.645}, "adsorption energy at the step's foot": {"r²SCAN+rVV10": -3.634, "PBEsol": -3.68, "RPBE": -3.059}}, "agreement_between_methods": ["The barrier for hopping along the step's foot spans 0.068 eV among these 3 methods, or 18% of their mean size.", "The adsorption energy at the step's foot spans 0.621 eV among these 3 methods, or 18% of their mean size.", "Of descent by a hop and descent by exchange, descent by exchange is lower in r²SCAN+rVV10, PBEsol and RPBE.", "They agree on the sign of each energy that more than one of them gives."], "rates_per_second": {"about": "At 25, 100, 250 and 400 °C, for crossing one copy of that saddle from the site that its barrier counts from, by transition-state theory with no tunnelling or recrossing. Every method takes r²SCAN+rVV10's prefactors, which treat the adatom alone, on a held slab, as a quantum harmonic oscillator. The prefactors haven't been checked against measurements, and an error of 0.1 eV in a barrier changes a rate 49-fold at 25 °C and 5.6-fold at 400 °C.", "hopping on the terrace": {"prefactor": "2.6e12, 2.6e12, 2.5e12, 2.5e12 (from vibrations of 2.1, 5.6 and 6.8 THz at the site, and 4.8 and 6.7 THz across the saddle)", "note": "The barrier is under 3 kT from 25 °C in r²SCAN+rVV10, PBEsol and RPBE. The motion is then no longer by separate hops, and the rate is only a scale.", "r²SCAN+rVV10": "1.1e12, 1.3e12, 1.6e12, 1.7e12", "PBEsol": "9.7e11, 1.2e12, 1.5e12, 1.6e12", "RPBE": "1.0e12, 1.2e12, 1.5e12, 1.7e12", "fastest_over_slowest": "1.1, 1.1, 1.1, 1.1"}, "hopping along the step's foot": {"prefactor": "6.1e12, 6.0e12, 5.9e12, 5.9e12 (from vibrations of 5.3, 6.1 and 6.6 THz at the site, and 5.5 and 6.5 THz across the saddle)", "r²SCAN+rVV10": "6.3e5, 1.6e7, 6.2e8, 4.8e9", "PBEsol": "6.8e6, 1.1e8, 2.4e9, 1.4e10", "RPBE": "9.0e6, 1.3e8, 2.8e9, 1.5e10", "fastest_over_slowest": "14, 8.3, 4.5, 3.2"}, "descending by a hop": {"prefactor": "4.7e12, 4.6e12, 4.5e12, 4.5e12 (from vibrations of 3.4, 6.2 and 6.7 THz at the site, and 5.3 and 5.8 THz across the saddle)", "r²SCAN+rVV10": "2.1e5, 6.3e6, 3.0e8, 2.5e9", "PBEsol": "8.4e4, 3.0e6, 1.8e8, 1.7e9", "RPBE": "2.6e6, 4.6e7, 1.2e9, 7.7e9", "fastest_over_slowest": "31, 15, 7, 4.6"}, "descending by exchange": {"prefactor": "2.6e12, 2.6e12, 2.5e12, 2.5e12 (assumed to be that for hopping on the terrace, so these rates may be tenfold off or more)", "note": "The barrier is under 3 kT from 25 °C in r²SCAN+rVV10, PBEsol and RPBE. The motion is then no longer by separate hops, and the rate is only a scale.", "r²SCAN+rVV10": "7.7e11, 9.7e11, 1.3e12, 1.5e12", "PBEsol": "6.6e11, 8.6e11, 1.2e12, 1.4e12", "RPBE": "4.5e11, 6.3e11, 9.4e11, 1.2e12", "fastest_over_slowest": "1.7, 1.5, 1.4, 1.3"}}, "sites_and_saddles_in_r²SCAN+rVV10": {"terrace site": {"nearest_neighbours_A": "1 Al at 2.59, 1 Al at 2.60, 1 Al at 2.88, 1 Al at 3.05", "distance_beyond_the_edge's_row_A": -3.5, "height_over_the_edge's_row_A": 1.93, "most_displaced_atom_of_the_slab": "Al, by 0.25 Å", "adatom's_Hirshfeld_moment_muB": 0.0, "change_in_the_work_function_eV": 0.05, "atoms_around_the_adatom_A": "Al 0.00 0.00 0.00; Al 0.69 1.03 -2.27; Al -0.94 -1.69 -1.74; Al 1.91 -1.44 -1.60; Al -2.12 0.85 -2.02; Al 0.55 -3.95 -1.22"}, "saddle on the terrace": {"energy_over_the_terrace_site_eV": 0.022, "nearest_neighbours_A": "1 Al at 2.62, 1 Al at 2.63, 1 Al at 2.76", "distance_beyond_the_edge's_row_A": -3.81, "height_over_the_edge's_row_A": 2.01, "most_displaced_atom_of_the_slab": "Al, by 0.16 Å", "adatom's_Hirshfeld_moment_muB": 0.0, "change_in_the_work_function_eV": 0.06, "adatom's_rough_share_of_the_motion_along_the_path": 0.73, "atoms_around_the_adatom_A": "Al 0.00 0.00 0.00; Al -1.19 0.65 -2.24; Al 0.35 -1.95 -1.72; Al 1.69 0.58 -2.10; Al -2.46 -1.78 -1.66; Al 0.29 2.96 -2.65; Al 3.15 -1.84 -1.72"}, "site at the brink": {"energy_over_the_terrace_site_eV": -0.044, "nearest_neighbours_A": "1 Al at 2.57, 1 Al at 2.59, 1 Al at 2.77, 1 Al at 3.01", "distance_beyond_the_edge's_row_A": -0.91, "height_over_the_edge's_row_A": 1.78, "most_displaced_atom_of_the_slab": "Al, by 0.54 Å", "adatom's_Hirshfeld_moment_muB": 0.0, "change_in_the_work_function_eV": 0.02, "atoms_around_the_adatom_A": "Al 0.00 0.00 0.00; Al 1.05 -1.68 -1.65; Al -0.76 1.24 -2.14; Al -2.00 -1.18 -1.50; Al 2.06 0.99 -1.95; Al -0.63 -0.99 -3.95"}, "saddle of the descent by a hop": {"energy_over_the_terrace_site_eV": 0.39, "nearest_neighbours_A": "2 Al at 2.62", "distance_beyond_the_edge's_row_A": 0.95, "height_over_the_edge's_row_A": 1.83, "most_displaced_atom_of_the_slab": "Al, by 0.17 Å", "adatom's_Hirshfeld_moment_muB": 0.0, "change_in_the_work_function_eV": 0.0, "adatom's_rough_share_of_the_motion_along_the_path": 0.91, "atoms_around_the_adatom_A": "Al 0.00 0.00 0.00; Al 1.58 0.56 -2.02; Al -1.58 0.56 -2.02; Al 0.00 2.84 -2.44; Al -1.40 -1.60 -3.78; Al 1.40 -1.60 -3.79"}, "saddle of the descent by exchange": {"energy_over_the_terrace_site_eV": -0.013, "nearest_neighbours_A": "1 Al at 2.55, 1 Al at 2.58, 1 Al at 2.64, 1 Al at 2.83", "distance_beyond_the_edge's_row_A": -0.56, "height_over_the_edge's_row_A": 1.26, "most_displaced_atom_of_the_slab": "Al, by 1.35 Å, with its neighbours 1 Al at 2.54, 1 Al at 2.55, 1 Al at 2.56, 1 Al at 2.82, 1 Al at 2.88 Å", "adatom's_Hirshfeld_moment_muB": 0.0, "change_in_the_work_function_eV": -0.04, "adatom's_rough_share_of_the_motion_along_the_path": 0.38, "atoms_around_the_adatom_A": "Al 0.00 0.00 0.00; Al -1.43 -1.82 -1.09; Al 0.96 1.72 -1.66; Al 2.30 -0.74 -1.06; Al -1.90 1.43 -1.53; Al 0.80 -0.53 -3.39; Al -3.73 -0.74 -1.07; Al -1.99 -0.53 -3.53"}, "site at the step's foot": {"energy_over_the_terrace_site_eV": -0.827, "nearest_neighbours_A": "2 Al at 2.70, 2 Al at 2.71, 1 Al at 2.75", "distance_beyond_the_edge's_row_A": 2.31, "height_over_the_edge's_row_A": -0.1, "most_displaced_atom_of_the_slab": "Al, by 0.18 Å", "adatom's_Hirshfeld_moment_muB": 0.0, "change_in_the_work_function_eV": -0.01, "atoms_around_the_adatom_A": "Al 0.00 0.00 0.00; Al 1.48 2.23 -0.36; Al -1.48 2.23 -0.36; Al 1.47 0.14 -2.27; Al -1.47 0.14 -2.27; Al 0.00 -2.24 -1.59; Al 0.00 2.53 -2.78; Al 2.83 -2.27 -1.77; Al -2.83 -2.27 -1.77"}, "saddle along the step's foot": {"energy_over_the_terrace_site_eV": -0.414, "nearest_neighbours_A": "1 Al at 2.60, 1 Al at 2.74, 2 Al at 2.78", "distance_beyond_the_edge's_row_A": 2.89, "height_over_the_edge's_row_A": -0.19, "most_displaced_atom_of_the_slab": "Al, by 0.33 Å", "adatom's_Hirshfeld_moment_muB": 0.0, "change_in_the_work_function_eV": 0.01, "adatom's_rough_share_of_the_motion_along_the_path": 0.85, "atoms_around_the_adatom_A": "Al 0.00 0.00 0.00; Al 0.00 0.78 -2.48; Al 0.00 2.71 -0.41; Al 1.41 -1.68 -1.70; Al -1.42 -1.68 -1.70; Al 2.82 0.71 -2.16; Al -2.83 0.71 -2.16; Al 2.84 2.84 -0.38; Al -2.85 2.84 -0.38"}}, "clean_surface": {"work_function_eV": {"r²SCAN+rVV10": 4.23, "PBEsol": 4.17, "RPBE": 4.04}}, "free_atom": {"moment_muB": {"r²SCAN+rVV10": 1.0, "PBEsol": 1.0, "RPBE": 1.0}}, "run_times": ["r²SCAN+rVV10 relaxation of a bulk metal in the DFT code (1 atoms): 7 s on 8 vCPUs (AMD EPYC).", "r²SCAN+rVV10 relaxation of a clean slab (80 atoms): 116 s on 16 vCPUs (AMD EPYC).", "search for sites and paths on the learned potential PET-MAD-S v1.6.0 (81 atoms): 577 s on 8 vCPUs (AMD EPYC).", "r²SCAN+rVV10 single points that steer the search in the DFT code, 5 runs (81 atoms): 51 to 62 s each on 16 vCPUs (AMD EPYC).", "search for sites and paths on the learned potential PET-OMAD-S v1.0.0, corrected to the DFT points so far, 7 runs (81 atoms): 90 to 492 s each on 8 vCPUs (AMD EPYC).", "r²SCAN+rVV10 points that settle a minimum, and its search for lower states, in the DFT code, 6 runs (81 atoms): 100 to 135 s each on 16 vCPUs (AMD EPYC).", "r²SCAN+rVV10 points that settle a saddle, and its search for lower states, in the DFT code, 6 runs (81 atoms): 129 to 201 s each on 16 vCPUs (AMD EPYC).", "r²SCAN+rVV10 single point of a clean slab, with the search for lower states, in the DFT code (80 atoms): 119 s on 16 vCPUs (AMD EPYC).", "r²SCAN+rVV10 states of a free atom in the DFT code (1 atoms): 222 s on 8 vCPUs (AMD EPYC).", "r²SCAN+rVV10 single points for the adatom's vibrations in the DFT code, 6 runs (81 atoms): 65 to 90 s each on 16 vCPUs (AMD EPYC).", "PBEsol relaxation of a bulk metal in the DFT code (1 atoms): 5 s on 8 vCPUs (AMD EPYC).", "PBEsol relaxation of a clean slab, 2 runs (80 atoms): 12 to 68 s each on 16 vCPUs (AMD EPYC).", "PBEsol single point of a clean slab, with the search for lower states, in the DFT code (80 atoms): 74 s on 16 vCPUs (AMD EPYC).", "PBEsol states of a free atom in the DFT code (1 atoms): 65 s on 8 vCPUs (AMD EPYC).", "PBEsol points that settle a minimum, and its search for lower states, in the DFT code, 3 runs (81 atoms): 58 to 77 s each on 16 vCPUs (AMD EPYC).", "PBEsol points that settle a saddle, and its search for lower states, in the DFT code, 6 runs (81 atoms): 67 to 88 s each on 16 vCPUs (AMD EPYC).", "RPBE relaxation of a bulk metal in the DFT code (1 atoms): 6 s on 8 vCPUs (AMD EPYC).", "RPBE relaxation of a clean slab, 2 runs (80 atoms): 13 to 66 s each on 16 vCPUs (AMD EPYC).", "RPBE single point of a clean slab, with the search for lower states, in the DFT code (80 atoms): 107 s on 16 vCPUs (AMD EPYC).", "RPBE states of a free atom in the DFT code (1 atoms): 41 s on 8 vCPUs (AMD EPYC).", "RPBE points that settle a minimum, and its search for lower states, in the DFT code, 3 runs (81 atoms): 62 to 68 s each on 16 vCPUs (AMD EPYC).", "RPBE points that settle a saddle, and its search for lower states, in the DFT code, 6 runs (81 atoms): 69 to 92 s each on 16 vCPUs (AMD EPYC)."]}